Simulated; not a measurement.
{"material": "P4/mmm MnAl(001) on F-43m TiPtSn(100)", "family": "metals on semiconductors and insulators", "design": {"substrate": "TiPtSn", "film": "MnAl", "fit": 1}, "method": "One abrupt interface between two stoichiometric slabs in vacuum, at 0 K, with the film strained to the substrate. Indices are on the axes of each space group's standard setting. Each crystal was relaxed beforehand in r²SCAN+rVV10 in VASP. The learned potential PET-MAD ranked its faces and endings, and with D3 chose the arrangement, and but for magnetic metals and some other magnets set the film's thinning and inner displacements and each slab's far face, which DFT holds as they are. r²SCAN+rVV10 in our DFT code (PAW, 480 eV, dipole correction) relaxed up to 6 Å on each side of the interface, and the same atoms of each slab alone, for up to three pairs of endings. The values are those of the pair with the highest work of separation less the cost of its two cuts, which is the potential's less what the bare slabs gain in DFT. Band edges are those of the unstrained bulk crystals in HSE06, plus any spin–orbit shift from r²SCAN in VASP, lined up by the atoms' potentials in each slab's middle, and followed to the interface along any field there.", "check_against_measurements": {"summary": "The barriers were compared with published measurements on 249 pairs, whatever face was measured and with a pair's two barriers related by its measured gap, and were 0.45 eV off for electrons and 0.53 for holes (root mean square), with the largest misses on wide gaps. Their differences between two substrates under one metal beat predicting none, though for electrons only narrowly without the gaps of over 5 eV, but those between two metals on one substrate didn't: they were 0.44 eV off against 0.38, though 70% of those measured at 0.2 eV or more had the right sign. The works were compared with those of 62 pairs, mostly from liquid drops on ceramics or glass and then raised by 28% (the median by which the solid metals' calculated surface energies exceed their liquids' measured surface tensions), and were 0.76 J/m² too high on average, most of all on nitrides, SiC and diamond, and their differences were worse than predicting none (1.04 against 0.54 J/m²). The dipole is unchecked. Where two metals' barriers were calculated to differ by 0.65 eV or more, the measured difference was typically a third of that, so a ranking of metals is the calculation's, and may not hold in real contacts. The 25 electron barriers that were calculated at 0.6 eV or less, with 1.5 eV or more for holes, were 0.5 eV too low on average. About a fifth of the library was added after this comparison: most of its magnets, ordered alloys and semimetals, every crystal of over 24 atoms, and those with Pr, Nd or a noble gas. Eleven electron barriers with those metals, seven of them Cr's, were then 0.77 eV off, or 0.43 without Cr on BN, which was 2.2 eV too low. Three more were stopped unfinished.", "properties": {"electron barrier": {"bar": "missed, with an error in a change of substrate of 0.63 eV, against a bar of 0.40 and 1.31 for predicting no change", "least_change_taken_as_resolved": "0.65 eV"}, "hole barrier": {"bar": "missed, with an error in a change of substrate of 0.80 eV, against a bar of 0.40 and 1.71 for predicting no change", "least_change_taken_as_resolved": "0.8 eV"}}, "failed": {"a barrier's change between two metals on one substrate": "an error of 0.44 eV, against a bar of 0.40 and 0.38 for predicting no change", "work of separation": "an error in a change of 1.04 J/m², against a bar of 0.45 and 0.54 for predicting no change"}}, "known_limit": "Against measurements of liquid metals on crystals with a gap, this method's works of separation did worse than predicting no change. They are those of ideal, clean faces, and can be many times the measured ones, above all on diamond, SiC and nitrides. Our DFT code often warns that a k-mesh, which is shifted off Γ, lacks the crystal's symmetry. For 107 bulk crystals with that warning, the HSE06 gaps were within 0.1 eV of VASP's. Its effect on the slabs is untested.", "warnings": ["r²SCAN often makes a magnetic metal's moments too large, as it may MnAl's.", "Nothing tests how far the two crystals would react in time, or whether this interface could be grown. Other faces, endings or oxygen contents can give very different values."], "caution": "Some of these results are doubtful; see the notes after them.", "substrate": {"formula": "TiPtSn", "space_group": "F-43m", "lattice_lengths_A": [6.178, 6.178, 6.178], "face": "(100)", "cells_in_the_ending": 2, "outer_planes_before_relaxing": "Pt, Ti₂Sn₂ at 1.5 Å", "on_the_relaxed_bare_face": "each element's outermost atom lies at a depth of 0.0 Å for Pt, 1.0 Å for Sn and 1.3 Å for Ti", "hse06_gap_eV": 1.21, "r2scan_rvv10_gap_without_spin_orbit_coupling_eV": 0.99, "spin_orbit_coupling_included": true, "bare_ionisation_energy_eV": 4.86, "bare_electron_affinity_eV": 3.65}, "film": {"formula": "MnAl", "space_group": "P4/mmm", "lattice_lengths_A": [2.79, 2.79, 3.52], "face": "(001)", "cells_in_the_ending": 1, "outer_planes_before_relaxing": "Al, Mn at 1.8 Å", "on_the_relaxed_bare_face": "each element's outermost atom lies at a depth of 0.0 Å for Al and 1.7 Å for Mn", "note": "The lattice lengths are the unstrained crystal's, and the bare levels the strained film's.", "bare_work_function_eV": 4.42}, "fit": "5 cells of MnAl(001) on 2 of TiPtSn(100), with [2-10] along [001], in 38.2 Å² and 88 atoms; the film is strained by −1.0% and −1.0% in the plane and +1.1% along its normal", "values": {"electron_barrier_eV": 0.73, "hole_barrier_eV": 0.47, "work_of_separation_J_per_m2": 3.08, "shortest_distance_across_A": 2.49, "interface_dipole_eV": 0.04}, "standard_errors": {}, "definitions": {"electron_barrier_eV": "The substrate's conduction edge less the Fermi level.", "hole_barrier_eV": "The Fermi level less the substrate's valence edge.", "work_of_separation_J_per_m2": "The energy to part the interface into two relaxed slabs, with the film still strained.", "shortest_distance_across_A": "The shortest distance between an atom of the substrate and one of the film.", "interface_dipole_eV": "How far joining raises the film's levels against the substrate's, from where a common vacuum level puts them."}, "search": ["the learned potential PET-MAD, with D3's dispersion, relaxed 32 placings of 2 pairs of endings, and has a work of separation of 3.29 J/m² for this one", "TiPtSn(100) is made neutral by a partly filled outer plane, and ends, before relaxing and in 2 cells of its face, in Pt, Ti₂Sn₂ at 1.5 Å", "MnAl ends, before relaxing and in one cell of its face, in Al, Mn at 1.8 Å", "the potential has no spin, and was given Cr in place of Mn", "in the search, magnetic MnAl kept its bulk's structure throughout"], "other_endings": ["in the same DFT with MnAl ending in Mn, Al at 1.8 Å, which ranks 0.10 J/m² behind: electron barrier 0.82 eV, hole barrier 0.38 eV, dipole −0.65 eV and work of separation 2.99 J/m², with a bare work function of 3.83 eV for MnAl and Mn–Pt nearest across (its joined cell's furthest atom, of Pt, moved 0.49 Å; less sure, for states deep in a bare slab's gap and an unsettled relaxation)"], "bonding": "shortest distance across 2.49 Å (Al–Pt, the film's atom first); contacts within 1.17 times their covalent radii and 0.7 Å of both atoms' shortest: Al–Pt 10.5 per nm² at 2.49–2.50 Å, Al–Ti 10.5 per nm² at 2.94–3.24 Å, Al–Sn 5.2 per nm² at 3.01 Å", "magnetism": ["bulk MnAl is antiferromagnetic, with 3.1 µB on Mn, which came lowest from 6 collinear starts in VASP's r²SCAN before it was relaxed, by 30 meV for each magnetic atom; longer and non-collinear orders weren't tried, and the real crystal's may differ", "in our DFT code's spheres, which differ from VASP's, its magnetic atoms nearest the interface have 2.9 to 3.0 µB on Mn, against 3.0 µB on Mn at the bare face; inside the slab they have 3.0 to 3.1 µB on Mn", "MnAl's cells are counted as magnetic ones, and its slab's moments needn't cancel", "with spins started as in the bulk, the joined cell has 7.0 µB, and its parts 5.0"], "moments_of_the_structures_atoms_bohr_magnetons": [-0.01, 0.41, -0.0, 0.41, -0.0, 0.0, 0.0, -0.04, -0.0, -0.04, -0.0, 0.0, -0.0, 0.0, -0.0, 0.0, -0.0, -0.0, -0.0, -0.0, -0.0, -0.0, -0.0, -0.0, -0.0, 0.0, -0.0, 0.0, -0.0, 0.0, 0.0, -0.0, -0.0, -0.0, -0.0, -0.0, -0.0, 0.03, 0.0, 0.03, 0.0, 0.01, 0.0, -0.24, 0.01, -0.24, 0.01, 0.01, 3.78, -0.0, -3.05, 0.0, 3.07, -0.01, -2.9, 0.08, 3.78, -0.0, -3.04, 0.0, 3.05, -0.0, -2.86, 0.07, 3.78, -0.0, -3.04, 0.0, 3.05, -0.01, -2.95, 0.08, 3.78, -0.0, -3.04, 0.0, 3.05, -0.01, -2.95, 0.06, 3.78, -0.0, -3.05, 0.0, 3.07, -0.0, -2.89, 0.07], "structure": {"cell_A": [[4.369, 4.369, 0.0], [-4.369, 4.369, 0.0], [0.0, 0.0, 51.2]], "symbols": "Pt Ti Sn Ti Sn Pt Pt Ti Sn Ti Sn Pt Pt Ti Sn Ti Sn Pt Pt Ti Sn Ti Sn Pt Pt Ti Sn Ti Sn Pt Pt Ti Sn Ti Sn Pt Pt Ti Sn Ti Sn Pt Pt Ti Sn Ti Sn Pt Mn Al Mn Al Mn Al Mn Al Mn Al Mn Al Mn Al Mn Al Mn Al Mn Al Mn Al Mn Al Mn Al Mn Al Mn Al Mn Al Mn Al Mn Al Mn Al Mn Al", "substrate_atoms": 48, "positions_from_the_learned_potential_A": [[-0.01, 6.55, 6.58], [-2.09, 6.55, 7.88], [-0.01, 4.06, 7.54], [2.08, 6.55, 7.88], [-0.0, 0.3, 7.55], [-2.19, 4.37, 9.27], [2.18, 4.37, 9.27], [-0.0, 0.0, 10.78], [2.19, 6.55, 10.84], [-0.0, 4.37, 10.78], [-2.18, 6.55, 10.84], [0.0, 6.55, 12.36], [0.0, 2.18, 12.36], [2.18, 2.18, 13.9], [0.0, 4.37, 13.9], [2.18, 6.55, 13.9], [0.0, 0.0, 13.9], [-2.18, 4.37, 15.44], [2.18, 4.37, 15.44], [-4.37, 4.37, 16.99], [2.18, 6.55, 16.99], [0.0, 4.37, 16.99], [2.18, 2.18, 16.99], [0.0, 6.55, 18.53], [0.0, 2.18, 18.53], [2.18, 2.18, 20.08], [0.0, 4.37, 20.08], [-2.18, 2.18, 20.08], [0.0, 0.0, 20.08], [-2.18, 4.37, 21.62], [2.18, 4.37, 21.62], [-4.37, 4.37, 23.17], [2.18, 6.55, 23.17], [0.0, 4.37, 23.17], [2.18, 2.18, 23.17], [0.0, 6.55, 24.71], [0.0, 2.18, 24.71], [-2.18, 6.56, 26.25], [0.0, 4.37, 26.24], [-2.18, 2.19, 26.25], [-4.36, 4.37, 26.24], [-2.18, 4.37, 27.79], [2.19, 4.37, 27.77], [-0.01, 8.68, 29.29], [2.0, 6.56, 29.38], [0.01, 4.44, 29.28], [-2.0, 6.56, 29.38], [-0.0, 2.19, 30.62], [-2.62, 3.07, 44.62], [2.62, 5.69, 42.84], [-2.62, 3.07, 41.06], [2.62, 5.69, 39.28], [-2.62, 3.07, 37.5], [2.62, 5.69, 35.72], [-2.62, 3.07, 33.94], [2.62, 5.69, 32.16], [-0.0, 2.19, 44.62], [-3.5, 4.81, 42.84], [-0.0, 2.19, 41.06], [-3.5, 4.81, 39.28], [-0.0, 2.19, 37.5], [-3.5, 4.81, 35.72], [-0.0, 2.19, 33.94], [-3.5, 4.81, 32.16], [0.87, 4.81, 44.62], [1.74, 3.07, 42.84], [0.87, 4.81, 41.06], [1.74, 3.07, 39.28], [0.87, 4.81, 37.5], [1.74, 3.07, 35.72], [0.87, 4.81, 33.94], [1.74, 3.07, 32.16], [3.49, 3.94, 44.62], [-0.0, 6.56, 42.84], [3.49, 3.94, 41.06], [-0.0, 6.56, 39.28], [3.49, 3.94, 37.5], [-0.0, 6.56, 35.72], [3.49, 3.94, 33.94], [-0.0, 6.56, 32.16], [-1.75, 5.69, 44.62], [-0.88, 3.94, 42.84], [-1.75, 5.69, 41.06], [-0.88, 3.94, 39.28], [-1.75, 5.69, 37.5], [-0.88, 3.94, 35.72], [-1.75, 5.69, 33.94], [-0.88, 3.94, 32.16]], "relaxed_positions_A": [[-0.01, 6.55, 6.58], [-2.09, 6.55, 7.88], [-0.01, 4.06, 7.54], [2.08, 6.55, 7.88], [-0.0, 0.3, 7.55], [-2.19, 4.37, 9.27], [2.18, 4.37, 9.27], [0.0, 0.0, 10.78], [2.19, 6.55, 10.84], [-0.0, 4.37, 10.78], [-2.18, 6.55, 10.84], [0.0, 6.55, 12.36], [0.0, 2.18, 12.36], [2.18, 2.18, 13.9], [0.0, 4.37, 13.9], [2.18, 6.55, 13.9], [0.0, 0.0, 13.9], [-2.18, 4.37, 15.44], [2.18, 4.37, 15.44], [-4.37, 4.37, 16.99], [2.18, 6.55, 16.99], [0.0, 4.37, 16.99], [2.18, 2.18, 16.99], [0.0, 6.55, 18.53], [0.0, 2.18, 18.53], [2.18, 2.18, 20.08], [0.0, 4.37, 20.08], [-2.18, 2.18, 20.08], [0.0, 0.0, 20.08], [-2.18, 4.37, 21.62], [2.18, 4.37, 21.62], [-4.37, 4.37, 23.17], [2.18, 6.55, 23.17], [0.0, 4.37, 23.17], [2.18, 2.18, 23.17], [0.0, 6.55, 24.71], [0.0, 2.18, 24.71], [-2.18, 6.55, 26.25], [-0.0, 4.37, 26.25], [-2.19, 2.19, 26.25], [-4.37, 4.37, 26.25], [-2.18, 4.37, 27.79], [2.18, 4.37, 27.76], [-0.02, 8.63, 29.36], [2.05, 6.55, 29.34], [0.01, 4.48, 29.36], [-2.05, 6.55, 29.35], [-0.0, 2.18, 30.65], [-2.63, 3.06, 44.5], [2.62, 5.68, 42.72], [-2.63, 3.06, 40.94], [2.62, 5.68, 39.16], [-2.63, 3.06, 37.38], [2.62, 5.68, 35.6], [-2.65, 3.06, 33.84], [2.6, 5.67, 32.16], [-0.01, 2.18, 44.5], [-3.5, 4.81, 42.72], [-0.01, 2.18, 40.94], [-3.5, 4.81, 39.16], [-0.01, 2.18, 37.38], [-3.5, 4.81, 35.6], [-0.01, 2.18, 33.84], [-3.5, 4.74, 32.12], [0.87, 4.81, 44.5], [1.74, 3.06, 42.72], [0.87, 4.81, 40.94], [1.74, 3.06, 39.16], [0.87, 4.81, 37.38], [1.74, 3.06, 35.6], [0.88, 4.85, 33.84], [1.76, 3.07, 32.17], [3.49, 3.93, 44.5], [-0.01, 6.55, 42.72], [3.49, 3.93, 40.94], [-0.01, 6.55, 39.16], [3.49, 3.93, 37.38], [-0.01, 6.55, 35.62], [3.48, 3.89, 33.84], [-0.01, 6.55, 31.84], [-1.75, 5.68, 44.5], [-0.88, 3.93, 42.72], [-1.75, 5.68, 40.94], [-0.88, 3.93, 39.16], [-1.75, 5.68, 37.38], [-0.88, 3.93, 35.6], [-1.73, 5.67, 33.84], [-0.88, 4.0, 32.12]], "largest_force_eV_per_A": 0.038}, "notes_on_the_results": {"warnings": ["Alone, the slab of TiPtSn has states deep in its gap, as a face that isn't fully reconstructed does. Its bare levels, the dipole and the work may therefore be far from a real surface's, and so may the line-up where the crystals hardly bond.", "The MnAl that is made as a ferromagnet has extra Mn (Fang et al., Sci. Rep. 8, 2525), which this crystal lacks."]}, "run_times": ["structure search with the learned potential PET-MAD and D3 (88 atoms): 89 s on 16 vCPUs (Intel Xeon).", "r²SCAN+rVV10 potentials and edges of a bulk crystal in our DFT code (3 atoms): 5 s on 16 vCPUs (AMD EPYC).", "HSE06 band edges of a bulk crystal in our DFT code (3 atoms): 8 s on 16 vCPUs (AMD EPYC).", "r²SCAN+rVV10 relaxation of a slab in our DFT code, 7 runs (40 to 88 atoms): 77 to 5,012 s each on 16 vCPUs (Intel Xeon).", "r²SCAN+rVV10 single point of a slab in our DFT code, 2 runs (88 atoms): 438 to 679 s each on 60 vCPUs (AMD EPYC).", "r²SCAN+rVV10 single point of a slab in our DFT code, 3 runs (40 to 48 atoms): 36 to 127 s each on 16 vCPUs (AMD EPYC, Intel Xeon)."]}